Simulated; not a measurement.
{"material": "amorphous Ga₀.₇Ba₀.₃O₁.₃₅ on 4H-SiC", "family": "amorphous insulators on GaN and silicon carbide", "design": {"channel": "4H-SiC", "host": "Ga", "guest": "Ba", "share": 0.3, "nitrogen": 0}, "what": "one cell of amorphous Ga₀.₇Ba₀.₃O₁.₃₅", "formula": "Ba14Ga34O65", "method": "Quenched from the melt with the learned potential PET-MAD, which also gave the vibrations, and relaxed with its cell in r²SCAN (our DFT code). The gap with vibrations is from one snapshot, so its difference from the gap at rest is noisy. A gap is at Γ. It passes over one filled level for every 20 anions, and up to as many empty ones that are spread over fewer than ten atoms. The optical permittivity is from r²SCAN in VASP.", "check_against_measurements": {"summary": "Barriers for holes were compared with 18 photoemission values from three groups, mostly of simple oxides on GaN. A change of insulator within one group's values was 0.63 eV off, against 1.03 eV for predicting no change, but among the metal oxides alone it was hardly better than predicting no change. Barriers for electrons failed the same check (1.6 eV off, no better than no change), and oxynitrides, the interface's own dipole and the other properties are unchecked.", "properties": {"barrier for holes": {"bar": "missed, with an error in a change of 0.63 eV, where 0.5 was allowed and predicting no change gives 1.03", "least_change_taken_as_resolved": "0.65 eV"}}, "failed": {"barrier for electrons": "an error in a change of 1.63 eV, against a bar of 0.50 and 1.60 for predicting no change"}}, "known_limit": "Against 12 measured cases on GaN and SiC, ten of this method's conduction edges were within about 0.8 eV, as often high as low. MgO's was about 3 eV too low, and that of an oxide of Al and Ti 1.5 eV too high. So a change in the barrier for electrons between insulators was no better than predicting none.", "caveats": ["By our own rule, a cell is partly crystallised if its cations' strongest Bragg peak is over half a perfect crystal's. Glassy ones have 0.15 to 0.4 of it, and some lie between.", "The hybrid's gaps of these glasses can miss those of real films by about 2 eV either way. Silica's is 9.9 eV against a measured 8.9 (Afanas'ev and Stesmans, 2000), and MgO's barriers on GaN are 2.3 eV for holes and 0.1 for electrons, against a measured 1.2 and 2.8 (Supardan and colleagues, 2019)."], "quench_ps": 14.4, "partly_crystallised": false, "density_g_cm3": 5.105, "optical_permittivity_zz": 3.317, "gap_ev": {"r2scan": 3.051, "hse06": 4.142, "dielectric_dependent_pbe0": 5.377, "dielectric_dependent_pbe0_with_vibrations": 5.163}, "cations": {"Ba": {"anions_around": 6.786, "median_bond_angstrom": 2.821}, "Ga": {"anions_around": 4.206, "median_bond_angstrom": 1.861}}, "largest_force_left_ev_angstrom": 0.053, "structure_from_learned_potential": {"lattice_angstrom": [[12.032, 0.0, 0.0], [0.0, 12.032, 0.0], [0.0, 0.0, 12.032]], "sites_fractional": [["O", 0.1733, 0.8753, 0.3365], ["O", 0.313, 0.4705, 0.2858], ["Ga", 0.4634, 0.7953, 0.5664], ["Ga", 0.5257, 0.5186, 0.0246], ["Ba", 0.1637, 0.7176, 0.5389], ["O", 0.1902, 0.4785, 0.5071], ["O", 0.2884, 0.2833, 0.6943], ["Ga", 0.2307, 0.8828, 0.0038], ["Ga", 0.3818, 0.311, 0.0505], ["O", 0.3191, 0.9784, 0.079], ["Ba", 0.9948, 0.0628, 0.4691], ["O", 0.3657, 0.7123, 0.6644], ["O", 0.2829, 0.2821, 0.9282], ["Ba", 0.3004, 0.2621, 0.3498], ["Ga", 0.5748, 0.2166, 0.9012], ["Ba", 0.4667, 0.1588, 0.6486], ["Ga", 0.5407, 0.4344, 0.504], ["O", 0.6528, 0.345, 0.5535], ["Ga", 0.4545, 0.4992, 0.2432], ["O", 0.4997, 0.3876, 0.1392], ["O", 0.5122, 0.7385, 0.4348], ["O", 0.1283, 0.4307, 0.0843], ["Ga", 0.1826, 0.5116, 0.3479], ["Ga", 0.2552, 0.9647, 0.5952], ["O", 0.2056, 0.7656, 0.1043], ["O", 0.3858, 0.0308, 0.3034], ["O", 0.744, 0.5843, 0.4751], ["Ba", 0.8987, 0.6191, 0.3134], ["O", 0.7276, 0.3534, 0.1977], ["O", 0.9756, 0.7766, 0.1882], ["O", 0.5828, 0.13, 0.4762], ["O", 0.7556, 0.6655, 0.7195], ["Ga", 0.7368, 0.8624, 0.3808], ["O", 0.7875, 0.1436, 0.6086], ["O", 0.6101, 0.0982, 0.8173], ["Ga", 0.1237, 0.7751, 0.2314], ["Ga", 0.7932, 0.6904, 0.5693], ["O", 0.8811, 0.3564, 0.969], ["O", 0.7289, 0.1374, 0.1778], ["O", 0.516, 0.186, 0.2434], ["O", 0.7639, 0.8328, 0.5282], ["O", 0.6765, 0.524, 0.0011], ["Ba", 0.9657, 0.4039, 0.5245], ["Ga", 0.1409, 0.3204, 0.9813], ["O", 0.6714, 0.2843, 0.9983], ["O", 0.8655, 0.9347, 0.3429], ["O", 0.4781, 0.1866, 0.0192], ["Ga", 0.776, 0.4194, 0.0613], ["Ga", 0.2398, 0.0087, 0.3521], ["Ga", 0.7108, 0.2152, 0.4995], ["Ga", 0.0058, 0.4076, 0.1714], ["O", 0.1075, 0.9322, 0.64], ["Ga", 0.6237, 0.6426, 0.3979], ["O", 0.1336, 0.9394, 0.9002], ["O", 0.1612, 0.7396, 0.7645], ["O", 0.0533, 0.4344, 0.3177], ["O", 0.2389, 0.0765, 0.4937], ["Ba", 0.2053, 0.5964, 0.9492], ["Ba", 0.8659, 0.1354, 0.9895], ["O", 0.3237, 0.4909, 0.7327], ["Ba", 0.1439, 0.1407, 0.7895], ["O", 0.707, 0.7317, 0.3014], ["O", 0.9896, 0.0209, 0.1337], ["Ga", 0.8186, 0.2411, 0.2536], ["O", 0.829, 0.2352, 0.4023], ["O", 0.8752, 0.3624, 0.7264], ["O", 0.626, 0.9547, 0.3194], ["O", 0.3081, 0.2201, 0.1493], ["O", 0.6736, 0.8207, 0.8906], ["Ga", 0.5323, 0.0751, 0.3474], ["O", 0.9259, 0.1037, 0.7943], ["Ga", 0.4406, 0.5873, 0.7134], ["Ga", 0.624, 0.7317, 0.7815], ["Ga", 0.2893, 0.4044, 0.5997], ["Ga", 0.0728, 0.8668, 0.7813], ["O", 0.3412, 0.8704, 0.5107], ["O", 0.9427, 0.5747, 0.8604], ["Ba", 0.7608, 0.9597, 0.7216], ["Ga", 0.3012, 0.8078, 0.7722], ["O", 0.5397, 0.5465, 0.6076], ["Ba", 0.8097, 0.7163, 0.013], ["O", 0.5051, 0.3136, 0.8013], ["Ba", 0.4268, 0.8138, 0.2306], ["O", 0.3325, 0.7924, 0.9184], ["O", 0.944, 0.6517, 0.5987], ["O", 0.3998, 0.4523, 0.9613], ["Ba", 0.4972, 0.9419, 0.9142], ["Ga", 0.6092, 0.2605, 0.1435], ["O", 0.0953, 0.3785, 0.8477], ["Ga", 0.8993, 0.2101, 0.6915], ["O", 0.561, 0.83, 0.679], ["O", 0.3282, 0.9582, 0.7314], ["Ga", 0.3579, 0.3612, 0.8186], ["O", 0.143, 0.1187, 0.2955], ["O", 0.0878, 0.1844, 0.016], ["Ga", 0.9177, 0.6724, 0.7503], ["O", 0.1315, 0.654, 0.3307], ["Ga", 0.673, 0.9932, 0.1721], ["O", 0.5508, 0.5076, 0.3638], ["O", 0.0228, 0.2238, 0.6019], ["O", 0.4775, 0.6112, 0.1405], ["Ga", 0.076, 0.1405, 0.1614], ["Ga", 0.4063, 0.0926, 0.1386], ["Ba", 0.679, 0.4462, 0.7573], ["O", 0.96, 0.257, 0.1919], ["O", 0.5324, 0.6171, 0.8312], ["O", 0.7814, 0.9085, 0.1117], ["Ga", 0.9503, 0.42, 0.8506], ["O", 0.8885, 0.5038, 0.1411], ["O", 0.4092, 0.3583, 0.5141], ["O", 0.5326, 0.9833, 0.1195], ["O", 0.9299, 0.8169, 0.7969], ["Ga", 0.9098, 0.9149, 0.1992]]}, "structure_after_r2scan": {"lattice_angstrom": [[11.903, 0.075, -0.143], [0.075, 12.052, 0.139], [-0.143, 0.139, 12.096]], "sites_fractional": [["O", 0.1716, 0.8748, 0.3377], ["O", 0.3125, 0.4727, 0.284], ["Ga", 0.4611, 0.7957, 0.5652], ["Ga", 0.5227, 0.5256, 0.0171], ["Ba", 0.1601, 0.7183, 0.5389], ["O", 0.1882, 0.4811, 0.5061], ["O", 0.2873, 0.2823, 0.6943], ["Ga", 0.2319, 0.8819, 0.0044], ["Ga", 0.382, 0.314, 0.0509], ["O", 0.3188, 0.9806, 0.0755], ["Ba", 0.9943, 0.0688, 0.4662], ["O", 0.3647, 0.715, 0.6658], ["O", 0.2847, 0.2803, 0.9285], ["Ba", 0.3029, 0.261, 0.3459], ["Ga", 0.5747, 0.2183, 0.9034], ["Ba", 0.4672, 0.1621, 0.6491], ["Ga", 0.5378, 0.436, 0.5035], ["O", 0.6524, 0.3449, 0.5534], ["Ga", 0.4539, 0.5008, 0.2382], ["O", 0.498, 0.3895, 0.1385], ["O", 0.5078, 0.7384, 0.4357], ["O", 0.1299, 0.4257, 0.084], ["Ga", 0.1827, 0.512, 0.3489], ["Ga", 0.2534, 0.9672, 0.5979], ["O", 0.2089, 0.7667, 0.1084], ["O", 0.3871, 0.0281, 0.3039], ["O", 0.7451, 0.5821, 0.4773], ["Ba", 0.8959, 0.6169, 0.3088], ["O", 0.7274, 0.3542, 0.1957], ["O", 0.9756, 0.7743, 0.1849], ["O", 0.5803, 0.1307, 0.4777], ["O", 0.7565, 0.6613, 0.7215], ["Ga", 0.7409, 0.86, 0.3825], ["O", 0.787, 0.1436, 0.6091], ["O", 0.6134, 0.0997, 0.8242], ["Ga", 0.125, 0.7759, 0.2327], ["Ga", 0.7936, 0.6861, 0.5718], ["O", 0.8796, 0.3591, 0.9666], ["O", 0.7308, 0.1379, 0.1762], ["O", 0.5178, 0.1858, 0.2447], ["O", 0.7663, 0.8297, 0.53], ["O", 0.6753, 0.5283, 0.9995], ["Ba", 0.9651, 0.407, 0.5261], ["Ga", 0.1423, 0.3167, 0.9827], ["O", 0.6718, 0.2891, 0.9975], ["O", 0.872, 0.9271, 0.3435], ["O", 0.4827, 0.1908, 0.0241], ["Ga", 0.7748, 0.42, 0.059], ["Ga", 0.2431, 0.0048, 0.3573], ["Ga", 0.7088, 0.2164, 0.4977], ["Ga", 0.0076, 0.4056, 0.1712], ["O", 0.1048, 0.9354, 0.6392], ["Ga", 0.6214, 0.6434, 0.4], ["O", 0.1298, 0.9365, 0.9008], ["O", 0.1617, 0.7409, 0.7652], ["O", 0.0539, 0.4332, 0.317], ["O", 0.2403, 0.0793, 0.4941], ["Ba", 0.2011, 0.5972, 0.9532], ["Ba", 0.8632, 0.1373, 0.9859], ["O", 0.3205, 0.4907, 0.7279], ["Ba", 0.146, 0.1397, 0.7933], ["O", 0.7028, 0.733, 0.3036], ["O", 0.988, 0.0202, 0.1343], ["Ga", 0.8199, 0.2406, 0.2522], ["O", 0.8267, 0.2335, 0.4011], ["O", 0.8763, 0.3626, 0.7258], ["O", 0.6312, 0.9577, 0.3224], ["O", 0.307, 0.2202, 0.1464], ["O", 0.6741, 0.8176, 0.8882], ["Ga", 0.533, 0.074, 0.3493], ["O", 0.9283, 0.103, 0.7957], ["Ga", 0.438, 0.5859, 0.7123], ["Ga", 0.6243, 0.7291, 0.7807], ["Ga", 0.2883, 0.4034, 0.5984], ["Ga", 0.0717, 0.8683, 0.7791], ["O", 0.3364, 0.8741, 0.5118], ["O", 0.9521, 0.5745, 0.8637], ["Ba", 0.7604, 0.9588, 0.7199], ["Ga", 0.3026, 0.8071, 0.7749], ["O", 0.5362, 0.5447, 0.6079], ["Ba", 0.8156, 0.7153, 0.0115], ["O", 0.5027, 0.3149, 0.8015], ["Ba", 0.4312, 0.8133, 0.2255], ["O", 0.3352, 0.7926, 0.9217], ["O", 0.9468, 0.6476, 0.6032], ["O", 0.3956, 0.4558, 0.9574], ["Ba", 0.5008, 0.9416, 0.9173], ["Ga", 0.608, 0.2608, 0.142], ["O", 0.0971, 0.3753, 0.8473], ["Ga", 0.8999, 0.21, 0.6915], ["O", 0.5631, 0.8292, 0.6755], ["O", 0.3278, 0.9585, 0.7344], ["Ga", 0.3537, 0.3621, 0.8182], ["O", 0.146, 0.1164, 0.2953], ["O", 0.0869, 0.1819, 0.0161], ["Ga", 0.9215, 0.6717, 0.7521], ["O", 0.129, 0.654, 0.3322], ["Ga", 0.6742, 0.9953, 0.1753], ["O", 0.5483, 0.5103, 0.3632], ["O", 0.0223, 0.2245, 0.6022], ["O", 0.4751, 0.6131, 0.1343], ["Ga", 0.077, 0.1372, 0.1612], ["Ga", 0.4056, 0.0926, 0.1386], ["Ba", 0.679, 0.4431, 0.7598], ["O", 0.9618, 0.2555, 0.1922], ["O", 0.5312, 0.6155, 0.8308], ["O", 0.7777, 0.9072, 0.1128], ["Ga", 0.952, 0.4202, 0.8501], ["O", 0.8892, 0.5039, 0.1379], ["O", 0.4075, 0.3574, 0.514], ["O", 0.5322, 0.9849, 0.1207], ["O", 0.9292, 0.8163, 0.794], ["Ga", 0.9099, 0.9128, 0.1987]]}, "run_times": ["r²SCAN and HSE06 on the channel's crystal in our DFT code (8 atoms): 8 s on 16 vCPUs (Intel Xeon).", "melt, quench and vibrations of the glass with PET-MAD, 6 runs (113 atoms): 2,467 to 2,678 s each on 4 vCPUs (AMD EPYC).", "r²SCAN relaxation of the glass in our DFT code, 6 runs (113 atoms): 236 to 598 s each on 16 vCPUs (AMD EPYC, Intel Xeon).", "levels of the glass in our DFT code, once with HSE06 and twice with dielectric-dependent PBE0, 6 runs (113 atoms): 511 to 1,018 s each on 16 vCPUs (AMD EPYC, Intel Xeon).", "melt and quench of the insulator on the channel with PET-MAD, 10 runs (281 atoms): 653 to 2,136 s each on 16 vCPUs (AMD EPYC, Intel Xeon).", "r²SCAN relaxation of the stack in our DFT code, 10 runs (377 atoms): 212 to 512 s each on 16 vCPUs (Intel Xeon)."]}